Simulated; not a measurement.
{"formula": "W5Ge3", "space_group": "I4/mcm", "property": "surface energy and work function", "of": {"face": "(1 1 0)", "termination": "half a plane of Ge, with W2Ge at 1.09 Å beneath it as cut"}, "method": {"name": "r²SCAN on a slab", "program": "dft", "known_error": "In our r²SCAN tests, work functions were 0.2 eV too low on average and up to 0.7 (37 faces of 16 crystals), and five elements' mean surface energies within 21% of measurement; compounds' are untested."}, "notes": ["The surface stress is rough: in our test on one face of a metal, it went from 0.8 to 1.9 N/m with the mesh and the thickness.", "The cut leaves half of one plane on each side, and a face that ends in a whole plane can have very different values.", "The cut breaks 34.5 W–Ge (2.58 to 2.69 Å), 23.0 W–W (3.31 to 3.36 Å) and 2.9 Ge–Ge (2.51 Å) bonds per nm², for the two new faces together.", "The slab is bare and stoichiometric. A learned potential (PET-OMat) chose its cut and starting positions, from which r²SCAN relaxed it. A reconstruction may have been missed, and no other thickness was tried.", "The values leave out spin–orbit coupling."], "caution": "The crystal's structure or ground state is in some doubt; see the notes after the results.", "values": {"surface_energy_J_per_m2": 1.49, "work_function_eV": 4.7, "tensile_surface_stress_averaged_over_directions_N_per_m": 3.9, "outer_atoms_move_out_from_slab_middle_A": {"Ge": -0.06}}, "structure": {"cell": {"a": 9.822, "c": 5.012}, "sites": [["W", "4b", 0, 0.5, 0.25], ["W", "16k", 0.075, 0.2303, 0], ["Ge", "4a", 0, 0, 0.25], ["Ge", "8h", 0.1695, 0.6695, 0]], "relaxed_in": "r²SCAN", "starting_structure": "a calculated one from the Materials Project", "slab": {"atoms": 64, "thickness_A": 13.9, "surface_cell": {"a": 7.38, "b": 10.02, "gamma": 109.8}}}, "ground_state": {"method": "r²SCAN", "program": "dft", "energy_above_hull_meV_per_atom": 225, "magnetic_order": "none"}, "notes_on_the_results": {"notes": ["Another cut of this face gives 1.67 J/m², as the mean of its two sides.", "The remaining notes are on the crystal's structure and ground state.", "Learned potentials relaxed some other structures of this formula and put them higher, and DFT didn't calculate them, so one may still be lower."]}, "run_times": {"this_property": ["The learned potential PET-OMat, first guess at the structure, which DFT may not use (16 atoms): 8 s on 4 vCPUs (Intel Xeon).", "The learned potential PET-OMat, screening and relaxations of candidate slabs, 3 runs (at most 112 atoms): from 71 s (1 face) to 3.8 min (12 faces) on 16 vCPUs, summing to 6.6 min.", "r²SCAN relaxation in a fixed cell, 4 runs (cell with vacuum): from 62 s (32 atoms, 64 k-points, 8 steps) to 2.3 min (64 atoms, 20 k-points, 7 steps) on 16 vCPUs (AMD EPYC), summing to 6.2 min.", "r²SCAN single point, 8 runs: from 37 s (16 atoms, 960 k-points) to 2.5 min (32 atoms, 480 k-points) on 16 vCPUs, summing to 11 min.", "Together these used 6.4 vCPU-hours.", "These runs were for 4 cuts of its faces together."]}}